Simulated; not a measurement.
{"formula": "MnIn2O4", "space_group": "Fd-3m", "property": "phonon spectrum", "method": {"name": "harmonic phonons by finite displacements in r²SCAN+U", "program": "The DFT code for the forces and phonopy 4.13 for the interpolation, with our own scripts for the force constants and sums", "known_error": "In our tests of r²SCAN on magnetic insulators, mostly with a U, the highest optical frequency at Γ, without any longitudinal shift, was typically 1% from the measured one and at worst 35% (17 crystals), and the entropy, which lacks the spins' part, up to 22% too low (4)."}, "notes": ["The force constants are from frozen waves at 3 distinct wavevectors, on a superlattice that is at least 12 Å across.", "The LO–TO splitting is from Born charges and ε∞ found by perturbation theory with PBEsol+U, on the crystal as relaxed in PBEsol+U, with a U of 3.9 eV on Mn, so the longitudinal modes and the highest frequency are less sure than the rest.", "The sums over the modes are given whether or not the crystal survives to each temperature, and leave out anharmonicity, thermal expansion and the spins' part.", "An instability between the calculated wavevectors could be missed, as could a weak one to a uniform strain.", "The Debye temperature is that of a Debye spectrum with the same mean frequency, and can lie far from the usual one, which rests on the sound waves.", "The dispersion's lines are in the reciprocal axes of the conventional cell, and run from Γ up to the wave that doubles the primitive cell. A point with * is interpolated, which is least sure for the lowest branches, and can make a real mode imaginary. At ζ = 0 the longitudinal modes have their shift for that direction.", "The remaining notes are on the crystal's structure and ground state.", "In our tests on oxides of divalent Mn or Ni, the gap in r²SCAN with a U was mostly too narrow, by up to 1.8 eV.", "r²SCAN+U can choose the wrong magnetic order, or give one to a crystal that really has none."], "structure": {"origin_choice": 2, "cell": {"a": 9.049}, "sites": [["Mn", "8a", 0.125, 0.125, 0.125], ["In", "16d", 0.5, 0.5, 0.5], ["O", "32e", 0.2589, 0.2589, 0.2589]], "relaxed_in": "r²SCAN+U (U = 1.7 eV on Mn)", "starting_structure": "a calculated one from the Open Quantum Materials Database"}, "values": {"has_imaginary_modes": false, "highest_frequency_cm-1": 589, "optical_frequencies_at_gamma_cm-1": [85, 85, 85, 149, 149, 149, 166, 166, 179, 179, 179, 258, 258, 258, 298, 315, 315, 315, 328, 328, 359, 359, 359, 387, 387, 387, 404, 404, 404, 462, 462, 462, 471, 471, 515, 515, 515, 566, 589], "frequencies_at_zone_boundary_cm-1": {"L": [67, 67, 81, 101, 101, 131, 131, 146, 160, 160, 177, 185, 204, 204, 206, 238, 238, 279, 317, 317, 337, 360, 360, 369, 369, 373, 396, 396, 425, 425, 428, 444, 444, 471, 471, 476, 502, 502, 537, 543, 575, 581], "X": [82, 82, 96, 96, 135, 135, 147, 147, 154, 154, 183, 183, 189, 189, 223, 223, 244, 244, 319, 319, 360, 360, 365, 365, 367, 367, 417, 417, 437, 437, 448, 448, 457, 457, 476, 476, 496, 496, 541, 541, 566, 566]}, "dispersion_cm-1": {"(ζ, 0, 0)": {"ζ = 0": [0, 0, 0, 85, 85, 85, 149, 149, 150, 166, 166, 179, 179, 179, 258, 258, 262, 298, 315, 315, 315, 328, 328, 359, 359, 387, 387, 387, 404, 404, 404, 436, 462, 462, 471, 471, 515, 515, 515, 558, 566, 589], "ζ = 1/2*": [55, 55, 92, 92, 103, 104, 135, 156, 156, 158, 162, 176, 176, 203, 244, 245, 245, 281, 316, 323, 334, 334, 362, 363, 363, 382, 382, 405, 419, 419, 430, 451, 460, 460, 462, 466, 509, 509, 523, 555, 563, 584], "ζ = 1": [82, 82, 96, 96, 135, 135, 147, 147, 154, 154, 183, 183, 189, 189, 223, 223, 244, 244, 319, 319, 360, 360, 365, 365, 367, 367, 417, 417, 437, 437, 448, 448, 457, 457, 476, 476, 496, 496, 541, 541, 566, 566]}, "(ζ, ζ, 0)": {"ζ = 0": [0, 0, 0, 85, 85, 85, 149, 149, 150, 166, 166, 179, 179, 179, 258, 258, 262, 298, 315, 315, 315, 328, 328, 359, 359, 387, 387, 387, 404, 404, 404, 436, 462, 462, 471, 471, 515, 515, 515, 558, 566, 589], "ζ = 1/2*": [64, 83, 95, 97, 105, 128, 137, 138, 152, 157, 170, 177, 194, 215, 229, 231, 234, 275, 320, 335, 335, 341, 362, 367, 369, 373, 400, 407, 415, 420, 435, 451, 457, 462, 469, 474, 503, 503, 531, 559, 560, 580], "ζ = 1": [82, 82, 96, 96, 135, 135, 147, 147, 154, 154, 183, 183, 189, 189, 223, 223, 244, 244, 319, 319, 360, 360, 365, 365, 367, 367, 417, 417, 437, 437, 448, 448, 457, 457, 476, 476, 496, 496, 541, 541, 566, 566]}, "(ζ, ζ, ζ)": {"ζ = 0": [0, 0, 0, 85, 85, 85, 149, 149, 150, 166, 166, 179, 179, 179, 258, 258, 262, 298, 315, 315, 315, 328, 328, 359, 359, 387, 387, 387, 404, 404, 404, 436, 462, 462, 471, 471, 515, 515, 515, 558, 566, 589], "ζ = 1/4*": [42, 42, 83, 96, 97, 97, 143, 143, 153, 153, 163, 175, 196, 196, 245, 249, 249, 288, 318, 318, 325, 345, 345, 360, 360, 381, 393, 393, 412, 412, 415, 455, 458, 458, 468, 468, 510, 510, 523, 558, 567, 587], "ζ = 1/2": [67, 67, 81, 101, 101, 131, 131, 146, 160, 160, 177, 185, 204, 204, 206, 238, 238, 279, 317, 317, 337, 360, 360, 369, 369, 373, 396, 396, 425, 425, 428, 444, 444, 471, 471, 476, 502, 502, 537, 543, 575, 581]}}, "density_of_states": {"bin_width_cm-1": 40, "percent_of_modes": [0, 3, 9, 12, 7, 8, 4, 2, 9, 10, 10, 11, 6, 5, 5]}, "mean_frequency_cm-1": 317, "mean_frequency_by_element_cm-1": {"Mn": 189, "In": 177, "O": 419}, "debye_temperature_of_the_mean_frequency_K": 608, "widest_gap_cm-1": 17, "branch_groups": [{"branches": 18, "range_cm-1": [0, 298], "kinetic_energy_percent": {"In": 61, "Mn": 32}}, {"branches": 18, "range_cm-1": [315, 484], "kinetic_energy_percent": {"O": 94}}, {"branches": 6, "range_cm-1": [494, 589], "kinetic_energy_percent": {"O": 96}}], "zero_point_energy_meV_per_atom": 58.9, "vibrational_free_energy_meV_per_atom": {"50 K": 59, "100 K": 57, "200 K": 47, "298 K": 30, "600 K": -62, "1000 K": -241}, "vibrational_entropy_J_per_K_mol_atoms": {"50 K": 1.4, "100 K": 5.1, "200 K": 13.6, "298 K": 20.9, "600 K": 36.4, "1000 K": 48.7}, "isochoric_heat_capacity_J_per_K_mol_atoms": {"50 K": 3.1, "100 K": 8.3, "200 K": 16.3, "298 K": 20.1, "600 K": 23.5, "1000 K": 24.4}, "isochoric_specific_heat_at_298_K_J_per_g_K": 0.404, "mean_on_site_force_constant_N_per_m": {"Mn": 134, "In": 279, "O": 175}, "rms_displacement_along_one_axis_at_298_K_Å": {"Mn": 0.079, "In": 0.069, "O": 0.077}, "rms_displacement_along_one_axis_at_0_K_Å": {"Mn": 0.043, "In": 0.033, "O": 0.054}}, "ground_state": {"method": "r²SCAN+U", "program": "dft", "energy_above_hull_meV_per_atom": 0, "magnetic_order": "antiferromagnetic"}, "notes_on_the_results": {"notes": ["The optical frequencies at Γ are without the shift of the longitudinal modes, which takes none above the highest.", "The zone's boundary is listed only where a wave doubles the cell. The softest mode there has 76% of its kinetic energy on In and 15% on O, and moves the atoms mostly across the wavevector.", "The forces are those of its calculated antiferromagnetic order at 0 K."]}, "run_times": {"this_property": ["r²SCAN+U single point (14 atoms, 128 k-points, spin-polarised): 25 s on 4 vCPUs (AMD EPYC).", "r²SCAN+U single point, 14 runs (spin-polarised): from 21 s (14 atoms, 128 k-points) to 53 s (28 atoms, 64 k-points) on 16 vCPUs (AMD EPYC), summing to 9.0 min.", "PBEsol+U single point, 2 runs (14 atoms, spin-polarised): 11 s (4×4×4 k-mesh) and 19 s (6×6×6 k-mesh) on 4 vCPUs (AMD EPYC).", "PBEsol+U relaxation (14 atoms, 4×4×4 k-mesh, spin-polarised, 5 steps): 19 s on 4 vCPUs (AMD EPYC).", "PBEsol+U single point with band energies, 2 runs (14 atoms, 6×6×6 k-mesh, spin-polarised): 20 s (bands at 13 k-points) and 29 s (bands at 33 k-points) on 4 vCPUs (AMD EPYC).", "PBEsol+U DFPT permittivity and Born charges with their ground state (14 atoms, 5×5×5 k-mesh, 8×8×8 k-mesh for the field's response in a reduced basis, spin-polarised): 2.0 min on 16 vCPUs (AMD EPYC).", "phonopy, phonon spectrum and thermal properties from given force constants (14 atoms): 4 s on 4 vCPUs (AMD EPYC).", "phonopy, phonon density of states from given force constants (14 atoms): 3 s on 4 vCPUs (AMD EPYC).", "phonopy, phonon dispersion from given force constants (14 atoms): 2 s on 4 vCPUs (AMD EPYC).", "Together these used 3.1 vCPU-hours."]}}